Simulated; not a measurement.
{"formula": "WSe2", "space_group": "P6_3/mmc", "property": "a dopant's or impurity's charge states, levels and formation energy", "of": {"defect": "Sn on W's site"}, "series": ["Guests on W's site in WSe2 (P6_3/mmc)", "Sn on W's site in different crystals"], "results": {"r²SCAN+rVV10": {"method": {"name": "r²SCAN+rVV10 supercell at one k-point, searched from several starting structures in PBEsol, corrected for its size, and set against HSE06's band edges, with the energies of the states that are stable or nearly so from a larger supercell of 114 atoms at four k-points", "program": "VASP 6.6.1 for the supercells and the alignment of the band edges, and our DFT code for the host's permittivities, gap in HSE06 and competing phases, with our own scripts for the search, the relaxations and the size correction", "known_error": "As it's run here, against 16 measured levels of s and p elements on a site (12 in Si or Ge), this method was 0.09 eV off on average, or 7% of the gap (34% at worst), where guessing mid-gap is 31% off. That passed our mark. It gave no value for 2 more. The tests of the method as it's run here weren't blind: the calculation, and our rules for which values count, were refined after results on those cases had been seen, though nothing was fitted to them. Formation energies were checked only for 8 interstitial 3d metals in Si, and were 0.43 eV (16%) from measured ones on average, and mostly too low.", "formation_energies": "They are VASP's, all raised by 0.01 eV, which is our DFT code's difference from it on single points at a charge of −1, each with its own elements. That is because VASP's PAW files here are lighter."}, "values": {"host_band_gap_in_HSE06_eV": 1.5, "stable_charges": [1, 0, -1, -2], "transition_levels": [{"charges": "+1/0", "above_valence_band_eV": 0.17, "below_conduction_band_eV": 1.33}, {"charges": "0/-1", "above_valence_band_eV": 0.56, "below_conduction_band_eV": 0.94}, {"charges": "-1/-2", "above_valence_band_eV": 0.92, "below_conduction_band_eV": 0.59}], "formation_energy_with_fermi_level_at_valence_band_top_eV": {"+2": 3.9, "+1": 3.47, "0": 3.64, "-1": 4.21, "-2": 5.12}, "formation_energy_with_fermi_level_in_mid_gap_eV": 3.46, "growth_for_these_energies": {"favours_the_defect": "most", "chemical_potentials_from_elements_at_0_K_eV": {"Sn": -0.58, "W": -1.09}, "in_equilibrium_with": ["solid SnSe₂ from the Materials Project"]}, "unpaired_electrons": {"+1": 1, "0": null, "-1": 1, "-2": 0}, "capture_of_a_carrier": {"check_of_the_relaxation_energy": {"method": "r²SCAN+rVV10 in VASP, on its own structures, corrected for each cell's size", "in_the_first_supercell_at_one_k_point_eV": 0.07, "in_114_atoms_with_four_k_points_eV": 0.02}, "charge_before": -2, "captures": "hole", "zero_phonon_line_eV": 0.91, "relaxation_energy_eV": 0.07, "mean_phonon_energy_meV": null, "huang_rhys_factor": null, "classical_barrier_to_nonradiative_capture_eV": null, "emission_peak_if_radiative_eV": 0.84, "emission_width_at_300_K_eV": 0.14}}, "bader_charges": {"method": "Bader's partition of r²SCAN+rVV10's density in our DFT code, on VASP's structures and spins, in units of e. They are usually much smaller than formal charges.", "by_the_cell's_charge": {"+1": {"guest": 1.31, "atom_that_it_replaces": 1.18, "nearest_neighbours": [{"element": "Se", "count": 6, "mean_charge": -0.59, "in_the_perfect_crystal": -0.59}]}, "0": {"guest": 1.33, "atom_that_it_replaces": 1.18, "nearest_neighbours": [{"element": "Se", "count": 6, "mean_charge": -0.62, "in_the_perfect_crystal": -0.59}]}, "−1": {"guest": 1.32, "atom_that_it_replaces": 1.18, "nearest_neighbours": [{"element": "Se", "count": 6, "mean_charge": -0.66, "in_the_perfect_crystal": -0.59}]}, "−2": {"guest": 1.36, "atom_that_it_replaces": 1.18, "nearest_neighbours": [{"element": "Se", "count": 6, "mean_charge": -0.69, "in_the_perfect_crystal": -0.59}]}}}, "second_code": {"method": "Our DFT code repeated the stable states in r²SCAN+rVV10 as single points on VASP's structures and spins, with its own PAW files and its own energies of the elements. It then searched each for a lower electronic state, with the spin free and the atoms held. The structures, the band edges, any change in a larger supercell and any hydrogen-like estimate are taken from the first calculation, so those aren't checked.", "levels_above_valence_band": {"(+1/0)": {"VASP_eV": 0.17, "dft_eV": 0.17, "difference_as_percent_of_the_gap": -0.1}, "(0/−1)": {"VASP_eV": 0.56, "dft_eV": 0.57, "difference_as_percent_of_the_gap": 0.6}, "(−1/−2)": {"VASP_eV": 0.92, "dft_eV": 0.92, "difference_as_percent_of_the_gap": 0.6}}, "formation_energy_from_the_elements_in_mid_gap": {"VASP_eV": 3.96, "dft_eV": 3.96, "difference_as_percent": 0.2}, "search_by_charge": {"+1": "It found no state more than 0.05 eV lower.", "0": "It found no state more than 0.05 eV lower.", "−1": "It found no state more than 0.05 eV lower.", "−2": "It found no state more than 0.05 eV lower."}}, "g0w0": {"method": "Our DFT code ran G₀W₀ from r²SCAN, without spin–orbit coupling, on the host's own cell, with a k-mesh of 5×5×2, and on the defect's closed shells, with the supercell's 54 sites and one k-point. A closed shell's quasiparticle gives the level with the atoms held, and our own code corrects that for the cell's size, taking its charge as a point. It also adds the change that treating the layers as dielectric slabs makes to r²SCAN+rVV10's level in that cell. VASP's energy of the relaxation that follows is added where an electron leaves, and subtracted where one arrives. A level that takes several electrons at once is the mean of its steps. These levels weren't converged in the cell's size or checked against measurements, and a d or f level can depend strongly on the functional from which G₀W₀ starts.", "host's_gap_eV": 1.48, "levels": {"(−1/−2)": {"r²SCAN+rVV10's_level_as_percent_of_HSE06's_gap": 61, "G₀W₀'s_level_above_its_valence_band_eV": 0.98, "as_percent_of_its_gap": 66, "steps": [{"from_charge": -2, "to_charge": -1, "G₀W₀'s_level_with_the_atoms_held_eV": 1.08, "r²SCAN+rVV10's_relaxation_energy_eV": 0.07, "change_in_a_larger_supercell_eV": -0.17}]}}}}, "HSE06": {"method": {"name": "HSE06 supercell at one k-point, with the atoms relaxed from where r²SCAN+rVV10 left them after a search in PBEsol, and corrected for its size, with r²SCAN+rVV10's changes of energy in a larger supercell of 114 atoms at four k-points", "program": "Our DFT code, after the semilocal runs in VASP 6.6.1, with our own scripts for the search, the relaxations and the size correction", "known_error": "As it's run here, against 18 measured levels of s and p elements on a site (13 in Si or Ge), this method was 0.08 eV off on average, or 9% of the gap (36% at worst), and mostly too high, where guessing mid-gap is 32% off. That passed our mark. The tests of the method as it's run here weren't blind: the calculation, and our rules for which values count, were refined after results on those cases had been seen, though nothing was fitted to them."}, "values": {"host_band_gap_eV": 1.51, "stable_charges": [1, 0, -1, -2], "transition_levels": [{"charges": "+1/0", "above_valence_band_eV": 0.1, "below_conduction_band_eV": 1.41}, {"charges": "0/-1", "above_valence_band_eV": 0.52, "below_conduction_band_eV": 0.99}, {"charges": "-1/-2", "above_valence_band_eV": 0.87, "below_conduction_band_eV": 0.65}], "capture_of_a_carrier": {"check_of_the_relaxation_energy": {"method": "r²SCAN+rVV10 in VASP, on its own structures, corrected for each cell's size", "in_the_first_supercell_at_one_k_point_eV": 0.07, "in_114_atoms_with_four_k_points_eV": 0.02}, "charge_before": -2, "captures": "hole", "zero_phonon_line_eV": 0.87, "relaxation_energy_eV": 0.07, "mean_phonon_energy_meV": null, "huang_rhys_factor": null, "classical_barrier_to_nonradiative_capture_eV": null, "emission_peak_if_radiative_eV": 0.8, "emission_width_at_300_K_eV": 0.14}}}, "DD-RSH-CAM": {"method": {"name": "DD-RSH-CAM supercell at one k-point, with the atoms relaxed from where r²SCAN+rVV10 left them after a search in PBEsol, and corrected for its size, with r²SCAN+rVV10's changes of energy in a larger supercell of 114 atoms at four k-points", "program": "Our DFT code, after the semilocal runs in VASP 6.6.1, with our own scripts for the search, the relaxations and the size correction", "known_error": "As it's run here, against 16 measured levels of s and p elements on a site (13 in Si or Ge), this method was 0.10 eV off on average, or 10% of the gap (42% at worst), and mostly too high, where guessing mid-gap is 31% off. That passed our mark. It gave no value for 2 more. The tests of the method as it's run here weren't blind: the calculation, and our rules for which values count, were refined after results on those cases had been seen, though nothing was fitted to them."}, "values": {"host_band_gap_eV": 1.51, "stable_charges": [1, 0, -1, -2], "transition_levels": [{"charges": "+1/0", "above_valence_band_eV": 0.13, "below_conduction_band_eV": 1.38}, {"charges": "0/-1", "above_valence_band_eV": 0.55, "below_conduction_band_eV": 0.96}, {"charges": "-1/-2", "above_valence_band_eV": 0.89, "below_conduction_band_eV": 0.62}], "capture_of_a_carrier": {"check_of_the_relaxation_energy": {"method": "r²SCAN+rVV10 in VASP, on its own structures, corrected for each cell's size", "in_the_first_supercell_at_one_k_point_eV": 0.07, "in_114_atoms_with_four_k_points_eV": 0.02}, "charge_before": -2, "captures": "hole", "zero_phonon_line_eV": 0.89, "relaxation_energy_eV": 0.07, "mean_phonon_energy_meV": null, "huang_rhys_factor": null, "classical_barrier_to_nonradiative_capture_eV": null, "emission_peak_if_radiative_eV": 0.82, "emission_width_at_300_K_eV": 0.14}}}}, "agreement": "The functionals r²SCAN+rVV10, HSE06 and DD-RSH-CAM agree that this defect can turn positive (a donor level) or negative (an acceptor level), and that it is stable at a charge of +1, 0, −1 and −2. A level counts here however deep it is, and needn't dope the crystal. Of the levels that can be compared, (+1/0) differs most: r²SCAN+rVV10, HSE06 and DD-RSH-CAM put it 11%, 7% and 9% of the way up their gaps, and differ by 4% of the gap. These results aren't independent: the hybrids start from r²SCAN+rVV10's structures and spins, or from each other's, and try no other charge, and r²SCAN+rVV10 takes HSE06's band edges.", "formation_energy_from_the_elements_in_mid_gap": {"about": "The guest comes from its element at 0 K, and any atom that it replaces returns to its own, so no compound limits their chemical potentials. The Fermi level is in the middle of HSE06's gap, and each method has its own lowest charge there. The elements have r²SCAN's structures and magnetic orders in each method, but for weak moments and moves worth under 0.05 eV, and any change that r²SCAN found in a larger supercell is added in each. Unless it's noted otherwise, the r²SCAN and rev-vdW-DF2 values are VASP's, shifted by our DFT code's difference from it on single points in r²SCAN. The HSE06 value comes from the same code and supercells as its levels, with no dispersion forces. The rev-vdW-DF2 value comes from single points in VASP on r²SCAN's structures and spins, at each charge within 0.5 eV of the lowest in r²SCAN. HSE06's and rev-vdW-DF2's formation energies haven't been checked against measurements. HSE06's value rests on elemental W, and a hybrid is poorly suited to a metal with partly filled d bands.", "r²SCAN+rVV10": {"program": "VASP, shifted towards our DFT code", "charge": -1, "energy_eV": 3.96}, "HSE06": {"program": "our DFT code", "charge": -1, "energy_eV": 4.2, "by_charge_with_fermi_level_at_valence_band_top_eV": {"+1": 4.33, "0": 4.44, "−1": 4.96, "−2": 5.83}}, "rev-vdW-DF2": {"program": "VASP, shifted towards our DFT code", "charge": -1, "energy_eV": 3.89}, "agreement": {"on_the_sign": "they agree", "spread_eV": 0.31, "spread_as_percent_of_the_mean_size": 8}}, "explaining_quantities": {"about": "These are for the first supercell, and the charges that came out stable, except those whose energy is only an estimate. Each functional relaxes from the last one's structure, and stops once it's predicted to gain under 8 meV more (16 in r²SCAN, after its first step), so distances may be a few hundredths of an Å off its own minimum, or still the last one's. One k-point can split bonds that should be equal, by as much as 6% for a soft centre in a narrow gap, and so a splitting of that size doesn't show a real distortion. A guest's move off its site may be false too. Orbitals are Kohn–Sham ones at the supercell's one k-point, which misses the band edges, and count from that functional's own valence-band top with no correction for the cell's charge, so they aren't transition levels. The nearest atoms needn't all be bonded.", "host_band_edges_on_r²SCAN+rVV10's_structure_with_the_mean_potentials_aligned": {"r²SCAN+rVV10": {"valence_band_top_eV": 0.0, "conduction_band_bottom_eV": 1.12}, "HSE06": {"valence_band_top_eV": -0.2, "conduction_band_bottom_eV": 1.3}}, "host_static_permittivity_in_r²SCAN_principal_values": [6.3, 14.6, 14.6], "r²SCAN+rVV10": {"moments_and_shares": "within VASP's atomic spheres", "nearest_atoms_of_the_replaced_atom_Å": {"Se": [2.52, 2.52, 2.53, 2.53, 2.53, 2.53]}, "by_charge": {"+1": {"nearest_atoms_Å": {"Se": [2.64, 2.64, 2.64, 2.64, 2.69, 2.69]}, "guest_off_its_site_Å": 0.11, "largest_move_of_a_host_atom_Å": 0.2, "the_cell's_moment_μB": 1, "moment_on_the_guest_μB": 0.01, "highest_filled_orbital": {"eV": -0.31, "percent_on_the_guest": 0}, "lowest_empty_orbital": {"eV": -0.01, "percent_on_the_guest": 2}}, "0": {"is_settled": false, "nearest_atoms_Å": {"Se": [2.64, 2.64, 2.64, 2.64, 2.65, 2.65]}, "guest_off_its_site_Å": 0.06, "largest_move_of_a_host_atom_Å": 0.16, "the_cell's_moment_μB": 2, "moment_on_the_guest_μB": 0.01, "highest_filled_orbital": {"eV": 0.02, "percent_on_the_guest": 2}, "lowest_empty_orbital": {"eV": 0.38, "percent_on_the_guest": 2}}, "-1": {"nearest_atoms_Å": {"Se": [2.61, 2.61, 2.62, 2.62, 2.71, 2.71], "W": [3.24, 3.25]}, "guest_off_its_site_Å": 0.17, "largest_move_of_a_host_atom_Å": 0.17, "the_cell's_moment_μB": 1, "moment_on_the_guest_μB": 0.01, "highest_filled_orbital": {"eV": 0.45, "percent_on_the_guest": 2}, "lowest_empty_orbital": {"eV": 0.81, "percent_on_the_guest": 2}}, "-2": {"nearest_atoms_Å": {"Se": [2.62, 2.63, 2.63, 2.64, 2.64, 2.64]}, "guest_off_its_site_Å": 0.05, "largest_move_of_a_host_atom_Å": 0.15, "the_cell's_moment_μB": 0, "highest_filled_orbital": {"eV": 0.81, "percent_on_the_guest": 2}, "lowest_empty_orbital": {"eV": 1.51, "percent_on_the_guest": 1}}}}, "HSE06": {"moments_and_shares": "Hirshfeld's and Voronoi's, in our DFT code", "nearest_atoms_of_the_replaced_atom_Å": {"Se": [2.52, 2.52, 2.52, 2.52, 2.52, 2.52]}, "by_charge": {"+1": {"nearest_atoms_Å": {"Se": [2.63, 2.63, 2.63, 2.63, 2.67, 2.67]}, "guest_off_its_site_Å": 0.1, "largest_move_of_a_host_atom_Å": 0.21, "the_cell's_moment_μB": 1, "moment_on_the_guest_μB": 0.03, "highest_filled_orbital": {"eV": -0.34, "percent_on_the_guest": 0}, "lowest_empty_orbital": {"eV": 0.31, "percent_on_the_guest": 4}}, "0": {"nearest_atoms_Å": {"Se": [2.63, 2.63, 2.63, 2.63, 2.64, 2.64]}, "guest_off_its_site_Å": 0.06, "largest_move_of_a_host_atom_Å": 0.16, "the_cell's_moment_μB": 2, "moment_on_the_guest_μB": 0.06, "highest_filled_orbital": {"eV": -0.03, "percent_on_the_guest": 3}, "lowest_empty_orbital": {"eV": 0.73, "percent_on_the_guest": 3}}, "-1": {"nearest_atoms_Å": {"Se": [2.6, 2.61, 2.61, 2.61, 2.69, 2.69], "W": [3.25]}, "guest_off_its_site_Å": 0.17, "largest_move_of_a_host_atom_Å": 0.17, "the_cell's_moment_μB": 1, "moment_on_the_guest_μB": 0.03, "highest_filled_orbital": {"eV": 0.44, "percent_on_the_guest": 3}, "lowest_empty_orbital": {"eV": 1.2, "percent_on_the_guest": 3}}, "-2": {"nearest_atoms_Å": {"Se": [2.61, 2.62, 2.62, 2.62, 2.63, 2.63]}, "guest_off_its_site_Å": 0.05, "largest_move_of_a_host_atom_Å": 0.15, "the_cell's_moment_μB": 0, "highest_filled_orbital": {"eV": 0.86, "percent_on_the_guest": 3}, "lowest_empty_orbital": {"eV": 1.92, "percent_on_the_guest": 0}}}}, "DD-RSH-CAM": {"moments_and_shares": "Hirshfeld's and Voronoi's, in our DFT code", "nearest_atoms_of_the_replaced_atom_Å": {"Se": [2.52, 2.52, 2.52, 2.52, 2.52, 2.52]}, "by_charge": {"+1": {"nearest_atoms_Å": {"Se": [2.64, 2.64, 2.64, 2.64, 2.68, 2.68]}, "guest_off_its_site_Å": 0.1, "largest_move_of_a_host_atom_Å": 0.2, "the_cell's_moment_μB": 1, "moment_on_the_guest_μB": 0.03, "highest_filled_orbital": {"eV": -0.33, "percent_on_the_guest": 0}, "lowest_empty_orbital": {"eV": 0.36, "percent_on_the_guest": 4}}, "0": {"nearest_atoms_Å": {"Se": [2.64, 2.64, 2.64, 2.64, 2.65, 2.65]}, "guest_off_its_site_Å": 0.06, "largest_move_of_a_host_atom_Å": 0.17, "the_cell's_moment_μB": 2, "moment_on_the_guest_μB": 0.06, "highest_filled_orbital": {"eV": -0.01, "percent_on_the_guest": 3}, "lowest_empty_orbital": {"eV": 0.76, "percent_on_the_guest": 3}}, "-1": {"nearest_atoms_Å": {"Se": [2.61, 2.61, 2.62, 2.62, 2.7, 2.7], "W": [3.25, 3.26]}, "guest_off_its_site_Å": 0.17, "largest_move_of_a_host_atom_Å": 0.17, "the_cell's_moment_μB": 1, "moment_on_the_guest_μB": 0.03, "highest_filled_orbital": {"eV": 0.44, "percent_on_the_guest": 3}, "lowest_empty_orbital": {"eV": 1.21, "percent_on_the_guest": 3}}, "-2": {"nearest_atoms_Å": {"Se": [2.62, 2.63, 2.63, 2.63, 2.64, 2.64]}, "guest_off_its_site_Å": 0.05, "largest_move_of_a_host_atom_Å": 0.15, "the_cell's_moment_μB": 0, "highest_filled_orbital": {"eV": 0.84, "percent_on_the_guest": 3}, "lowest_empty_orbital": {"eV": 1.92, "percent_on_the_guest": 1}}}}}, "structure": {"host": {"relaxed_in": "r²SCAN+rVV10", "relaxed_by": "our DFT code", "cell": {"a": 3.3, "c": 13.151}, "sites": [["W", "2c", "1/3", "2/3", 0.25], ["Se", "4f", "1/3", "2/3", 0.6234]], "starting_structure": "a measured one from the Crystallography Open Database"}, "defect_in_r²SCAN+rVV10": {"supercell_vectors_Å": [[9.9, 0.0, 0.0], [4.95, 8.574, 0.0], [0.0, 0.0, 13.151]], "the_16_nearest_atoms_from_the_guest_by_charge_Å": {"+1": [["Se", -0.12, 2.02, 1.68], ["Se", -0.12, 2.02, -1.68], ["Se", 1.69, -1.13, 1.68], ["Se", 1.69, -1.12, -1.68], ["Se", -1.83, -1.07, 1.65], ["Se", -1.83, -1.07, -1.66], ["W", 1.59, 2.93, 0.0], ["W", 3.33, -0.1, 0.0], ["W", -1.81, 2.99, 0.0], ["W", -3.5, -0.08, 0.0], ["W", 1.68, -3.07, 0.0], ["W", -1.81, -3.01, 0.0], ["Se", 3.2, 1.84, 1.63], ["Se", 3.2, 1.84, -1.64], ["Se", -3.37, 1.84, 1.65], ["Se", -3.37, 1.84, -1.65]], "0, not settled": [["Se", -0.05, 2.03, 1.68], ["Se", -0.05, 2.03, -1.68], ["Se", 1.73, -1.08, 1.68], ["Se", 1.73, -1.08, -1.68], ["Se", -1.79, -1.05, 1.66], ["Se", -1.79, -1.04, -1.66], ["W", 1.63, 2.97, 0.0], ["W", 3.4, -0.09, 0.0], ["W", -1.74, 2.96, 0.0], ["W", 1.69, -3.0, 0.0], ["W", -3.47, -0.06, 0.0], ["W", -1.77, -2.99, 0.0], ["Se", 3.23, 1.86, 1.63], ["Se", 3.23, 1.86, -1.63], ["Se", -3.33, 1.87, 1.65], ["Se", -3.33, 1.87, -1.65]], "-1": [["Se", -0.18, 1.98, 1.7], ["Se", -0.18, 1.98, -1.7], ["Se", 1.62, -1.15, -1.7], ["Se", 1.62, -1.15, 1.7], ["Se", -1.86, -1.08, 1.64], ["Se", -1.87, -1.08, -1.64], ["W", 1.53, 2.86, 0.0], ["W", 3.25, -0.1, 0.0], ["W", -1.84, 2.91, 0.0], ["W", 1.6, -3.05, 0.0], ["W", -3.55, -0.1, 0.0], ["W", -1.86, -3.03, 0.0], ["Se", 3.15, 1.82, 1.65], ["Se", 3.15, 1.82, -1.65], ["Se", -3.44, 1.82, 1.65], ["Se", -3.44, 1.82, -1.65]], "-2": [["Se", -0.04, 2.01, 1.68], ["Se", -0.04, 2.02, -1.69], ["Se", 1.72, -1.07, -1.68], ["Se", 1.73, -1.07, 1.68], ["Se", -1.77, -1.04, -1.66], ["Se", -1.77, -1.05, 1.66], ["W", 1.63, 2.95, 0.0], ["W", -1.72, 2.91, 0.0], ["W", 3.39, -0.09, 0.0], ["W", 1.67, -2.98, 0.0], ["W", -3.45, -0.04, 0.0], ["W", -1.74, -3.0, 0.0], ["Se", 3.24, 1.86, 1.64], ["Se", 3.24, 1.86, -1.64], ["Se", -3.33, 1.88, 1.65], ["Se", -3.33, 1.88, -1.66]]}}}, "notes": {"on all the methods": ["Charges from +2 to −2 were calculated, in a supercell of 54 atoms whose images lie 9.9 Å apart. There, at one mean-value k-point, away from Γ, VASP relaxed 40 defect structures with PBEsol, and then, with r²SCAN+rVV10, the best at each charge that the defect held. A relaxation stops, often at its first step in the second functional, once it is predicted to gain under 4 meV more in the first or 8 meV in the second (16 after its first step), and that gain is counted. One that runs out of steps may have up to 50 meV left. The size correction (after Kumagai and Oba) uses a static permittivity of 6.4 to 14.6 by axis. That correction takes the crystal as uniform, and served for the search's comparisons of sites, structures and spins in PBEsol and r²SCAN+rVV10, and for relaxation energies. For the formation energies and levels it was then replaced, in each functional and supercell, by a like correction for a Gaussian charge in a stack of dielectric slabs, one for each layer, with 0.7 Å of vacuum between them and the same overall permittivities. That includes a dipole across the nearest gap between layers, whose size was matched to the far atoms' potentials. None of the tests against measurements used the slabs. Of the structures in PBEsol, 20 began from random distortions, at charges of +2, +1, 0, −1 and −2. Where PBEsol left other forms near the best there, the lowest few were relaxed in r²SCAN+rVV10 too. That stage found no clearly lower state that is counted.", "An electron that might trap itself beside it wasn't sought.", "Only the nearest neighbours are listed, so longer bonds may be left out.", "Every value leaves out spin–orbit coupling, which in r²SCAN+rVV10 narrows the host's gap by 0.08 eV (7%).", "The host was relaxed with its symmetry kept. On a coarser k-mesh that both codes took, VASP's gap with the supercell's PAW files differs from our DFT code's in HSE06 by +0.019 eV (+1.3%), and in DD-RSH-CAM by +0.040 eV (+2.7%).", "DD-RSH-CAM's share of exact exchange comes from the electronic permittivity in r²SCAN, and wasn't made self-consistent. Fitted to the screening in the random-phase approximation on r²SCAN's bands, its inverse range is 1.36 Å⁻¹.", "The search can still miss a lower structure. In 91 settled defects of a random sample, twelve further random starting structures at each charge that they held lowered the least energy at some Fermi level by over 0.1 eV in 11, in r²SCAN's first supercell. The median of those falls was 0.4 eV (17% of the gap), and the largest 1.9 eV. Counting unstable charges too, 27 of 424 states fell by over 0.1 eV. This record's values include no such further random structures.", "To scale any error here, 0.1 eV is 6.7% of this crystal's gap in HSE06. The tests and other runs of ours that the methods' notes cite mostly used earlier builds of the programs."], "on r²SCAN+rVV10": ["Aligned by the mean electrostatic potential, HSE06's valence-band top lies 0.20 eV below r²SCAN+rVV10's, and its conduction-band bottom 0.18 eV above r²SCAN+rVV10's, whose gap is 1.12 eV with the supercell's settings. Unless it is said below, a deep level stays put while those edges move, so its depth changes by that edge's shift.", "With r²SCAN+rVV10, VASP also relaxed the states that are stable or nearly so in a larger supercell, of 114 atoms whose images lie 14.4 Å apart, and corrected them likewise. That changed their energies by +0.29 eV at +2, +0.08 eV at +1, +0.01 eV at 0, −0.08 eV at −1 and −0.25 eV at −2. In that cell they and the perfect crystal were last relaxed with four k-points in place of one, which by itself changed their energies by up to 0.03 eV. But at +2 the run with four can't be used, as it didn't finish, moved the far atoms too or brought one of the defect's levels into a band. So the energy there is less sure, and takes that change from the nearest charge that has its own. The results include those changes, while the structures and the relaxation that follows a capture are the first cell's. Any other charge takes the change of the nearest one that was repeated. Counting from the valence-band top, the first cell alone gave (+1/0) at 0.24 eV; (0/−1) at 0.65 eV; (−1/−2) at 1.09 eV. A still larger cell might move (−1/−2) by up to as much again, either way.", "At a charge of 0, with two unpaired electrons and 75% of the atoms' spin on five W, it has 6 Se at 2.64 Å, where W had 6 Se at 2.53 Å. At a charge of −1, with one unpaired electron and 72% of the atoms' spin on three W, it has 6 Se at 2.61 to 2.71 Å, where W had 6 Se at 2.53 Å. At a charge of +1, with one unpaired electron and 62% of the atoms' spin on two W, it has 6 Se at 2.64 to 2.69 Å, where W had 6 Se at 2.53 Å. At a charge of −2, it has 6 Se at 2.63 Å, where W had 6 Se at 2.53 Å.", "At a charge of −2 the defect can capture a hole from the valence-band top, which frees 0.91 eV. The atoms then move, by 2.2 amu^½ Å in mass-weighted distance, and give 0.07 eV to phonons, so the emission peaks at 0.84 eV. They relax too little within the cell for the phonons' energy to be told from noise, but by a classical estimate the band is 0.14 eV wide at half its height at 300 K. As it came, that energy is 14 meV, for a Huang–Rhys factor of 5.1, which is only for information. The two states' parabolas cross 2.5 eV up, which is the classical barrier to capture without light. Any error in HSE06's gap passes into these energies. With so little relaxation the barrier can't be told from noise either. In our tests of an earlier version of this method in GaN, emission peaks were 0.15 to 0.9 eV too low, or 4 to 26% of its gap.", "Each layer's mean position in its plane was held, since in a supercell one defect can make whole layers slide, as it couldn't in a large crystal. The spin isn't settled, since in the first supercell, with no unpaired electrons the charge of 0 lies only about 0.01 eV higher than with two.", "At a charge of +2, where it isn't stable, the last carriers may be the band's own, which only so small a cell holds near the defect. The level (+1/0) lies inside r²SCAN's own valence band, and would leave the gap if it moved with that edge to HSE06's.", "The chemical potentials rest on energies at 0 K in r²SCAN+rVV10, by our DFT code, of the elements, the host and any competing phases, each relaxed within its symmetry and searched for lower magnetic states in small cells. Those phases were picked from lists of known and predicted crystals by earlier calculations and learned potentials' estimates, so one may have been missed. Unmeasured cells that seem to be only the host with a little of the guest weren't counted.", "The formation energy depends only on the difference between the two chemical potentials, and other pairs may give the same."], "on HSE06": ["Our DFT code then relaxed the perfect cell and six of the defect's structures in HSE06, on the same lattice but without dispersion forces. The perfect cell's atoms moved by up to 0.01 Å, which gained 0.03 eV, and the defect's structures were given the same moves beforehand. The valence-band top and the gap of 1.51 eV are HSE06's by our DFT code for the crystal's own cell, whose atoms were relaxed likewise, but on a k-mesh and with its symmetry kept. That widened the gap by 0.01 eV.", "At each structure's end our DFT code searched for a lower electronic state, with the net spin free. The atoms were held in that search, so it can miss a state that is lower only once they have moved. For the states that count it found none more than 0.03 eV lower.", "With r²SCAN+rVV10, VASP also relaxed the states that are stable or nearly so in a larger supercell, of 114 atoms whose images lie 14.4 Å apart, and corrected them likewise. That changed their energies by +0.29 eV at +2, +0.08 eV at +1, +0.01 eV at 0, −0.08 eV at −1 and −0.25 eV at −2. In that cell they and the perfect crystal were last relaxed with four k-points in place of one, which by itself changed their energies by up to 0.03 eV. But at +2 the run with four can't be used, as it didn't finish, moved the far atoms too or brought one of the defect's levels into a band. So the energy there is less sure, and takes that change from the nearest charge that has its own. HSE06 wasn't run in that cell, and its energies at those charges are given the same changes. A still larger cell might move a level by up to as much again, either way. Any other charge takes the change of the nearest one that was repeated.", "As the Fermi level rises through the gap, the defect's charge goes from +1 to 0, then −1, then −2. (+1/0) lies 0.10 eV above the valence-band top and 1.41 eV below the conduction-band bottom. (0/−1) lies 0.52 eV above the valence-band top and 0.99 eV below the conduction-band bottom. (−1/−2) lies 0.87 eV above the valence-band top and 0.65 eV below the conduction-band bottom.", "Counting from the valence-band top, the study from r²SCAN+rVV10's energies, in HSE06's gap of 1.50 eV on r²SCAN's structure, has (+1/0) at 0.17 eV; (0/−1) at 0.56 eV; (−1/−2) at 0.91 eV.", "At a charge of 0, with two unpaired electrons and 63% of the atoms' spin on five W, it has 6 Se at 2.63 Å, where W had 6 Se at 2.52 Å. At a charge of +1, with one unpaired electron and 52% of the atoms' spin on two W, it has 6 Se at 2.63 to 2.67 Å, where W had 6 Se at 2.52 Å. At a charge of −1, with one unpaired electron and 53% of the atoms' spin on two W, it has 6 Se at 2.60 to 2.69 Å, where W had 6 Se at 2.52 Å. At a charge of −2, it has 6 Se at 2.62 Å, where W had 6 Se at 2.52 Å.", "The defect's own relaxation in HSE06 gained 0.02 eV at +2, 0.01 eV at +1, 0.01 eV at 0, 0.01 eV at −1 and 0.01 eV at −2.", "At a charge of −2 the defect can capture a hole from the valence-band top, which frees 0.87 eV. The atoms then move, by 2.2 amu^½ Å in mass-weighted distance, and give 0.07 eV to phonons, so the emission peaks at 0.80 eV. They relax too little within the cell for the phonons' energy to be told from noise, but by a classical estimate the band is 0.14 eV wide at half its height at 300 K. As it came, that energy is 16 meV, for a Huang–Rhys factor of 4.3, which is only for information. The two states' parabolas cross 2.3 eV up, which is the classical barrier to capture without light. Any error in HSE06's gap passes into these energies. With so little relaxation the barrier can't be told from noise either. This hybrid's light, as it's calculated here, wasn't checked against measurement.", "Each layer's mean position in its plane was held, since in a supercell one defect can make whole layers slide, as it couldn't in a large crystal.", "The level (+1/0) lies so near the valence-band top that the charge +1 may not be stable."], "on DD-RSH-CAM": ["Our DFT code then relaxed the perfect cell and six of the defect's structures in DD-RSH-CAM, on the same lattice but without dispersion forces. The perfect cell's atoms moved by up to 0.01 Å, which gained 0.02 eV, and the defect's structures were given the same moves beforehand. The valence-band top and the gap of 1.51 eV are DD-RSH-CAM's by our DFT code for the crystal's own cell, whose atoms were relaxed likewise, but on a k-mesh and with its symmetry kept. That widened the gap by 0.01 eV. DD-RSH-CAM's share of exact exchange falls from 100% at short range to 8% at long range, which is the inverse of the crystal's electronic permittivity, and is half way between at 0.4 Å. Where a band edge is made of d levels whose shell isn't full, DD-RSH-CAM's gap can be far too wide: by 1 to 3 eV in the monoxides from MnO to NiO (Liu et al., 2020, J. Phys.: Condens. Matter 32, 015502). In our tests it is 0.7 eV too wide in TiO₂, whose shell is empty, and in LiCoO₂, whose cobalt has no moment, it is 6.5 eV where HSE06 gives 4.2.", "At each structure's end our DFT code searched for a lower electronic state, with the net spin free. The atoms were held in that search, so it can miss a state that is lower only once they have moved. For the states that count it found none more than 0.03 eV lower.", "With r²SCAN+rVV10, VASP also relaxed the states that are stable or nearly so in a larger supercell, of 114 atoms whose images lie 14.4 Å apart, and corrected them likewise. That changed their energies by +0.29 eV at +2, +0.08 eV at +1, +0.01 eV at 0, −0.08 eV at −1 and −0.25 eV at −2. In that cell they and the perfect crystal were last relaxed with four k-points in place of one, which by itself changed their energies by up to 0.03 eV. But at +2 the run with four can't be used, as it didn't finish, moved the far atoms too or brought one of the defect's levels into a band. So the energy there is less sure, and takes that change from the nearest charge that has its own. DD-RSH-CAM wasn't run in that cell, and its energies at those charges are given the same changes. A still larger cell might move a level by up to as much again, either way. Any other charge takes the change of the nearest one that was repeated.", "As the Fermi level rises through the gap, the defect's charge goes from +1 to 0, then −1, then −2. (+1/0) lies 0.13 eV above the valence-band top and 1.38 eV below the conduction-band bottom. (0/−1) lies 0.55 eV above the valence-band top and 0.96 eV below the conduction-band bottom. (−1/−2) lies 0.89 eV above the valence-band top and 0.62 eV below the conduction-band bottom.", "Counting from the valence-band top, the study from r²SCAN+rVV10's energies, in HSE06's gap of 1.5 eV, has (+1/0) at 0.17 eV; (0/−1) at 0.56 eV; (−1/−2) at 0.91 eV. That puts (+1/0) 1.33 eV, (0/−1) 0.94 eV and (−1/−2) 0.59 eV below HSE06's conduction-band bottom.", "At a charge of 0, with two unpaired electrons and 64% of the atoms' spin on five W, it has 6 Se at 2.64 Å, where W had 6 Se at 2.52 Å. At a charge of +1, with one unpaired electron and 53% of the atoms' spin on two W, it has 6 Se at 2.64 to 2.68 Å, where W had 6 Se at 2.52 Å. At a charge of −1, with one unpaired electron and 54% of the atoms' spin on two W, it has 6 Se at 2.61 to 2.70 Å, where W had 6 Se at 2.52 Å. At a charge of −2, it has 6 Se at 2.63 Å, where W had 6 Se at 2.52 Å.", "The defect's own relaxation in DD-RSH-CAM gained 0.01 eV at +2, 0.01 eV at +1, 0.00 eV at 0, 0.00 eV at −1 and 0.00 eV at −2.", "At a charge of −2 the defect can capture a hole from the valence-band top, which frees 0.89 eV. The atoms then move, by 2.1 amu^½ Å in mass-weighted distance, and give 0.07 eV to phonons, so the emission peaks at 0.82 eV. They relax too little within the cell for the phonons' energy to be told from noise, but by a classical estimate the band is 0.14 eV wide at half its height at 300 K. As it came, that energy is 16 meV, for a Huang–Rhys factor of 4.1, which is only for information. The two states' parabolas cross 2.6 eV up, which is the classical barrier to capture without light. Any error in DD-RSH-CAM's gap passes into these energies. With so little relaxation the barrier can't be told from noise either. This hybrid's light, as it's calculated here, wasn't checked against measurement.", "Each layer's mean position in its plane was held, since in a supercell one defect can make whole layers slide, as it couldn't in a large crystal."]}, "run_times": ["HSE06 single point, with a search for lower states, in our DFT code (54 atoms): 301 s on 8 vCPUs (AMD EPYC).", "HSE06 relaxation, with a search for lower states, in our DFT code, 7 runs (54 atoms): 198 to 1,038 s each on 8 vCPUs (AMD EPYC).", "HSE06 band edges of the host in our DFT code (6 atoms): 7 s on 16 vCPUs (AMD EPYC).", "HSE06 relaxation of the host's own cell in our DFT code (6 atoms): 26 s on 8 vCPUs (Intel Xeon).", "HSE06 band edges of the host in our DFT code (6 atoms): 41 s on 8 vCPUs (Intel Xeon).", "DD-RSH-CAM single point, with a search for lower states, in our DFT code (54 atoms): 548 s on 8 vCPUs (AMD EPYC).", "DD-RSH-CAM relaxation, with a search for lower states, in our DFT code, 7 runs (54 atoms): 205 to 2,519 s each on 8 vCPUs (AMD EPYC, Intel Xeon).", "DD-RSH-CAM band edges of the host in our DFT code (6 atoms): 7 s on 16 vCPUs (AMD EPYC).", "DD-RSH-CAM relaxation of the host's own cell in our DFT code (6 atoms): 17 s on 8 vCPUs (Intel Xeon).", "DD-RSH-CAM band edges of the host in our DFT code (6 atoms): 17 s on 8 vCPUs (AMD EPYC).", "HSE06 single point, with a search for lower states, in our DFT code (54 atoms): 20 s on one H100.", "DD-RSH-CAM single point, with a search for lower states, in our DFT code (54 atoms): 54 s on one H100.", "HSE06 single point of a reference in our DFT code, 2 runs (1 to 2 atoms): 14 to 19 s each on 8 vCPUs (AMD EPYC, Intel Xeon).", "r²SCAN+rVV10 single point, with a search for lower states, in our DFT code, 5 runs (54 atoms): 88 to 150 s each on 8 vCPUs (AMD EPYC).", "r²SCAN+rVV10 single point of a reference in our DFT code, 2 runs (1 to 2 atoms): 3 to 5 s each on 8 vCPUs (AMD EPYC, Intel Xeon).", "G₀W₀ of the host in our DFT code (6 atoms): 12 s on 16 vCPUs (AMD EPYC).", "G₀W₀ of a doped supercell in our DFT code (54 atoms): 53 s on 16 vCPUs (AMD EPYC)."]}